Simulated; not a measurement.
{"material": "amorphous HfAl₂O₅", "defect": "Sb in place of Hf", "method": "These results are calculated by density functional theory, in the hybrid HSE06 unless a key names another functional. The film is modelled by 6 periodic cells, with no surface, which were chosen from 8 for a low energy and a wide gap. First the learned potential PET-MAD-S 1.6 quenched them from the melt at about 70 K/ps, with springs to keep hot anions from pairing. r²SCAN then aged each by keeping whichever of over 100 local disturbances lowered it, and r²SCAN+rVV10 relaxed it to zero stress. Plain r²SCAN then relaxed its atoms once more. Each site is a random Hf atom of a cell. The film only relaxes about the defect, and isn't melted or annealed with it, so an impurity that was there during growth may be bonded otherwise. Our plane-wave PAW DFT code relaxed each charge at fixed volume and spin, first in r²SCAN (500 eV) from distorted starts and from the neighbouring charges' structures, and then in HSE06 (450 eV) from the best of those, at the k-point (¼, ¼, ¼), with Γ too for the band edges. Spin–orbit coupling and zero-point motion are left out. Charged cells have Kumagai and Oba's correction, and vertical levels that of Gake et al., both in our own code, with the film's dielectric constants from perturbation theory in r²SCAN, at Γ in one to three of its cells.", "known_error": "In our tests, mostly on vacancies, H and main-group guests in oxides and nitrides, a site's thermodynamic level in HSE06 moved by 0.05 eV in VASP at the same structures (root mean square), by 0.2 in a cell four times as large, and by 0.2 with 60% more starts, which moved a mean of six sites by 0.1. Most hardly moved, and a few by 1 eV or more. Those starts moved HSE06's vertical levels by 0.4 eV, and formation energies in both HSE06 and r²SCAN by 0.2, apart from two sites in Si₃N₄. Where we compared them, HSE06's gaps of such cells lay from about 1.5 eV under measured ones (SiO₂ and AlN) to about 1 over (Nb₂O₅), so whether a level near an edge is in a real film's gap isn't settled.", "check_against_measurements": "In HSE06, eleven vertical levels in amorphous oxides were 0.9 eV from measured absorption, photoemission and detrapping energies (root mean square), which misses our bar of 0.6, though an absorption also has the attraction that these leave out. The error in a change was 1.2 eV, against 2.1 for predicting none. HSE06's thermodynamic levels in two silicate glasses failed against redox potentials in melts: under 80% of pairs were in order, and changes were worse than predicting none. A melt compensates each charge and these cells don't, and the errors follow the defect's charge, by about 1 eV for each unit.", "definitions": "A level is the Fermi level at which two relaxed charges are equal in energy, whatever barrier lies between them. A vertical level keeps the atoms of its first charge, and has no attraction between electron and hole. Each method's edges are its own highest filled and lowest empty levels of the same cell with nothing added. They can be tail states, and they and the film's own traps can lie on the miscoordinated atoms that a fast quench leaves. U is the level at which a charge gains an electron less that at which it loses one. It is given only at sites where every carrier is on or beside the defect, and the spin on the Sb changes in both steps with no bond between anions made or broken, so its mean needn't be the difference of the mean levels. A carrier counts as spread if under about half of it lies in a sphere of 15 atoms' volume. So small a cell can't hold a shallow, hydrogen-like state. A state with no unpaired electron is spin-restricted. Each method has its own state of each charge, which is the lowest that it found, except that one with a spread carrier has to be 0.7 eV lower to count, and one with a carrier trapped elsewhere 0.5 eV. Charges that weren't tried can be lower, as the film itself can trap further carriers. A bond is any contact within 0.45 Å of the covalent radii's sum that no third atom bridges at over 80°. Formation energies have the Fermi level at the method's own valence edge, and exchange atoms with rhombohedral Sb and hcp Hf. They leave out what the glass itself gained, where undoing the defect shows a gain. If the Sb held all the change, its formal valence would be the charge plus 4. An atom's spin or share is that in its Voronoi cell.", "charges_tried": ["+1", "0", "−1"], "site": "2 of 6", "place_angstrom": [2.37, 10.08, 3.18], "bonds_of_the_Hf_that_was_there_in_r2scan": "O at 1.96, O at 2.01, O at 2.12, O at 2.12, O at 2.13, O at 2.39 Å", "the_host_cells_atoms_by_number_of_bonds_in_r2scan": {"Al": {"4": 13, "5": 8, "6": 7}, "Hf": {"6": 6, "7": 7, "8": 1}, "O": {"2": 2, "3": 49, "4": 19}}, "structure_before_relaxing_made_from_the_r2scan_host": {"lattice_angstrom": [[10.732, -0.236, -0.228], [-0.23, 10.615, 0.02], [-0.227, 0.023, 10.949]], "positions_angstrom": {"Al1": [4.7, 9.43, 9.65], "Al2": [2.92, 1.14, 8.83], "Al3": [5.49, 3.4, 0.52], "Al4": [5.31, 6.59, 3.25], "Al5": [2.24, 4.52, 8.93], "Al6": [5.73, 9.26, 7.14], "Al7": [6.22, 8.2, 0.74], "Al8": [2.58, 7.55, 4.81], "Al9": [5.25, 9.54, 4.17], "Al10": [9.05, 7.23, 0.06], "Al11": [7.95, 2.32, 3.15], "Al12": [4.5, 2.11, 3.25], "Al13": [7.86, 7.38, 3.32], "Al14": [5.04, 6.18, 6.59], "Al15": [5.91, 1.43, 9.15], "Al16": [9.43, 2.27, 7.7], "Al17": [-0.6, 1.37, 5.15], "Al18": [4.65, 0.27, 1.13], "Al19": [2.67, 4.89, 3.55], "Al20": [5.08, 3.78, 8.22], "Al21": [10.55, 3.86, 3.59], "Al22": [0.62, 2.43, 10.45], "Al23": [8.09, 4.91, 1.52], "Al24": [1.06, 1.83, 2.57], "Al25": [8.66, 4.99, 9.36], "Al26": [5.43, 4.01, 4.84], "Al27": [6.66, 6.83, 8.88], "Al28": [0.74, 5.28, 6.14], "Hf29": [8.53, -0.19, 9.1], "Hf30": [0.55, 10.45, 7.16], "Hf31": [2.9, 3.01, 6.3], "Hf32": [6.69, 1.67, 5.87], "Hf33": [3.79, 6.57, 0.07], "Hf34": [2.6, 7.97, 8.03], "Hf35": [10.46, 7.96, 4.89], "Hf36": [9.47, 9.7, 1.72], "Hf37": [1.23, 9.52, 10.48], "Hf38": [0.43, 5.35, 0.76], "Hf39": [8.85, 2.06, 0.38], "Hf40": [9.8, 7.6, 8.19], "Hf41": [8.47, 5.2, 6.17], "O42": [7.37, 1.32, 10.04], "O43": [5.61, 3.12, 9.79], "O44": [8.56, 1.0, 2.12], "O45": [9.34, 3.96, -0.15], "O46": [6.26, 10.12, 8.63], "O47": [1.96, 6.53, 0.77], "O48": [9.52, 6.05, 1.44], "O49": [4.96, 7.33, 1.59], "O50": [9.13, 8.64, 3.42], "O51": [10.24, 9.81, 8.72], "O52": [1.07, 6.51, 4.94], "O53": [5.51, 7.72, 10.0], "O54": [2.69, 1.59, 3.19], "O55": [4.2, 3.96, 3.42], "O56": [10.38, 6.22, 6.79], "O57": [1.9, 4.11, 4.96], "O58": [4.45, 4.78, 0.48], "O59": [4.18, 9.16, 7.9], "O60": [0.35, -0.11, 5.1], "O61": [10.02, 4.21, 5.24], "O62": [8.95, 3.92, 7.9], "O63": [4.89, 0.15, 2.99], "O64": [1.16, 4.1, 10.24], "O65": [5.64, 5.45, 8.22], "O66": [8.44, 1.53, 4.71], "O67": [5.61, 9.82, 0.44], "O68": [3.46, 6.46, 3.61], "O69": [-0.24, 8.7, 0.62], "O70": [7.01, 5.95, 2.56], "O71": [1.09, 4.65, 2.64], "O72": [3.33, 3.12, 8.55], "O73": [2.4, 1.25, 7.08], "O74": [1.44, 8.68, 6.45], "O75": [8.18, 8.29, 9.41], "O76": [8.15, 6.2, 7.97], "O77": [7.16, 3.35, 1.19], "O78": [6.3, 2.51, 3.73], "O79": [7.91, 8.2, 1.21], "O80": [7.03, 3.76, 5.82], "O81": [9.57, 8.8, 6.56], "O82": [0.73, 0.12, 2.37], "O83": [0.29, 2.5, 1.15], "O84": [4.73, 2.02, 1.36], "O85": [9.45, 0.06, -0.01], "O86": [5.92, 10.25, 5.67], "O87": [3.42, 6.95, 6.39], "O88": [2.99, 6.09, 9.05], "O89": [5.65, 2.14, 7.56], "O90": [9.93, 6.18, 9.88], "O91": [-0.16, 1.77, 6.82], "O92": [1.49, 4.33, 7.38], "O93": [4.53, 2.18, 5.2], "O94": [6.24, 8.18, 3.67], "O95": [9.89, 1.83, 9.33], "O96": [4.4, 0.63, 9.7], "O97": [8.98, 3.76, 2.75], "O98": [2.82, 10.04, 1.22], "O99": [1.99, 10.06, 8.61], "O100": [8.11, 1.12, 7.39], "O101": [6.15, 7.59, 7.14], "O102": [7.46, 5.95, 10.43], "O103": [1.76, 1.18, 10.21], "O104": [3.13, 8.56, 10.18], "O105": [1.31, 8.53, 3.74], "O106": [0.9, 7.92, 9.18], "O107": [0.13, 2.37, 3.92], "O108": [3.63, 9.02, 4.52], "O109": [5.69, 5.81, 4.9], "O110": [8.69, 6.62, 4.74], "O111": [4.43, 4.34, 6.48], "Sb112": [2.37, 10.08, 3.18]}}, "gap_in_hse06_ev": 5.89, "gap_in_r2scan_ev": 4.81, "levels": [{"charges": "+1/0", "above_valence_edge_in_hse06_ev": 2.93, "below_conduction_edge_in_hse06_ev": 2.96, "above_valence_edge_in_r2scan_ev": 2.05}, {"charges": "0/−1", "above_valence_edge_in_hse06_ev": 2.28, "below_conduction_edge_in_hse06_ev": 3.61, "above_valence_edge_in_r2scan_ev": 1.49}, {"charges": "+1/−1", "above_valence_edge_in_hse06_ev": 2.6, "below_conduction_edge_in_hse06_ev": 3.28, "above_valence_edge_in_r2scan_ev": 1.77}], "vertical_levels": [{"from_charge": "+1", "to_charge": "0", "above_valence_edge_in_hse06_ev": 4.79, "below_conduction_edge_in_hse06_ev": 1.09}, {"from_charge": "0", "to_charge": "+1", "above_valence_edge_in_hse06_ev": 1.2, "below_conduction_edge_in_hse06_ev": 4.69}, {"from_charge": "0", "to_charge": "−1", "above_valence_edge_in_hse06_ev": 4.2, "below_conduction_edge_in_hse06_ev": 1.68}, {"from_charge": "−1", "to_charge": "0", "above_valence_edge_in_hse06_ev": 0.7, "below_conduction_edge_in_hse06_ev": 5.18}], "u_by_charge_in_hse06_ev": {"0": -0.65}, "states_in_hse06": [{"charge": "+1", "unpaired_electrons": 0, "lowest_of_the_charges_tried_at_fermi_levels": "below 2.60 eV", "formation_energy_in_r2scan_ev": 5.38, "correction_included_in_hse06_ev": 0.06, "bonds_of_the_added_Sb": "O at 1.87, O at 1.92, O at 1.99, O at 1.99, O at 2.00 Å", "unpaired_electrons_tried_in_either_method": [0], "starts": {"HSE06": 1, "r²SCAN": 9}, "largest_force_ev_per_angstrom": 0.03, "relaxed_positions_of_atoms_that_moved_over_0.15_angstrom": {"Al13": [7.79, 7.39, 3.48], "Al18": [4.72, 0.26, 1.29], "O54": [2.68, 1.39, 3.27], "O63": [5.17, 0.27, 3.04], "O98": [2.88, 10.0, 1.42], "O108": [3.5, 9.19, 4.39], "Sb112": [2.14, 10.04, 3.2]}}, {"charge": "0", "unpaired_electrons": 1, "carriers": "on or beside the defect", "formation_energy_in_r2scan_ev": 7.44, "bonds_of_the_added_Sb": "O at 1.92, O at 2.00, O at 2.08, O at 2.16, O at 2.26 Å", "atoms_with_most_spin": [{"atom": "Sb112", "spin": 0.37}, {"atom": "O54", "spin": 0.2, "from_the_added_atom_angstrom": 2.3, "bonds": "Al at 1.75, Al at 1.88, Sb at 2.26 Å"}, {"atom": "O108", "spin": 0.14, "from_the_added_atom_angstrom": 2.2, "bonds": "Al at 1.74, Al at 1.83, Sb at 2.16 Å"}, {"atom": "O105", "spin": 0.11, "from_the_added_atom_angstrom": 1.9, "bonds": "Sb at 1.92, Al at 1.95, Hf at 2.19 Å"}], "other_minima": [{"uncorrected_energy_over_this_in_hse06_ev": 0.28, "unpaired_electrons": 1}], "unpaired_electrons_tried_in_either_method": [1], "starts": {"HSE06": 2, "r²SCAN": 13}, "largest_force_ev_per_angstrom": 0.038, "relaxed_positions_of_atoms_that_moved_over_0.15_angstrom": {"Al18": [4.68, 0.24, 1.31], "O54": [2.73, 1.73, 3.05], "O63": [5.11, 0.25, 3.07], "O98": [2.84, 10.01, 1.44], "Sb112": [2.21, 10.12, 3.33]}}, {"charge": "−1", "unpaired_electrons": 0, "carriers": "on or beside the defect", "lowest_of_the_charges_tried_at_fermi_levels": "above 2.60 eV", "formation_energy_in_r2scan_ev": 8.92, "correction_included_in_hse06_ev": 0.23, "bonds_of_the_added_Sb": "O at 1.92, O at 2.12, O at 2.19, O at 2.20 Å", "other_minima": [{"uncorrected_energy_over_this_in_hse06_ev": 0.15, "unpaired_electrons": 0}], "unpaired_electrons_tried_in_either_method": [0, 2], "starts": {"HSE06": 2, "r²SCAN": 31}, "largest_force_ev_per_angstrom": 0.041, "relaxed_positions_of_atoms_that_moved_over_0.15_angstrom": {"Al4": [5.15, 6.01, 3.12], "Al7": [6.19, 8.29, 1.26], "Al8": [2.63, 7.33, 4.61], "Al12": [4.65, 2.22, 3.17], "Al18": [4.59, 0.26, 1.27], "Al19": [2.69, 4.43, 3.36], "Al24": [1.15, 1.98, 2.5], "Al26": [5.42, 4.09, 4.99], "O49": [4.92, 7.15, 1.7], "O54": [2.76, 2.62, 2.83], "O55": [4.72, 4.16, 3.28], "O67": [5.52, 9.78, 0.57], "O68": [3.32, 6.1, 3.51], "O78": [6.41, 2.25, 3.75], "O93": [4.46, 2.4, 5.08], "O94": [6.46, 8.56, 3.21], "O98": [2.76, 10.07, 1.4], "O108": [3.77, 8.73, 4.28], "Sb112": [2.27, 10.12, 3.47]}}]}